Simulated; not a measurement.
{"formula": "LiNbO3", "space_group": "R3c", "property": "a dopant's or impurity's charge states, levels and formation energy", "of": {"defect": "Cr on Li's site"}, "series": ["Guests on Li's site in LiNbO3 (R3c)", "Cr on Li's site in different crystals"], "results": {"r²SCAN": {"method": {"name": "r²SCAN supercell at one k-point, searched from several starting structures in PBEsol, corrected for its size, and set against HSE06's band edges, with the energies of the states that are stable or nearly so from a larger supercell of 190 atoms", "program": "VASP 6.6.1 for the supercells and the alignment of the band edges, and our DFT code for the host's permittivities, gap in HSE06 and competing phases, with our own scripts for the search, the relaxations and the size correction", "known_error": "As it's run here, against 45 measured levels of 3d metals on a site (19 in Si or Ge), this method was 0.21 eV off on average, or 17% of the gap (101% at worst), and mostly too high, where guessing mid-gap is 24% off. Any that it didn't find in the gap (8) count as at its edge. That missed our pass mark, since it often mistook the change from one guest to another. As it's run here, 30 levels of 3d metals were 0.19 eV from measured ones on average, or 22% of their mean depth, and mostly too high. Any that it didn't find in the gap (1) count as at its edge. The tests of the method as it's run here weren't blind: the calculation, and our rules for which values count, were refined after results on those cases had been seen, though nothing was fitted to them. With earlier builds and no larger supercell, a blind test passed our mark on 28 levels of Ti to Cu, nearly all in tetrahedral semiconductors, whose depths were 0.18 eV from measured ones on average (21% of the mean depth), though both in gaps of over 3.5 eV were 0.8 eV too high. Formation energies were checked only for 8 interstitial 3d metals in Si, and were 0.43 eV (16%) from measured ones on average, and mostly too low.", "formation_energies": "They are VASP's, all lowered by 0.03 eV, which is our DFT code's difference from it on single points at a charge of +2, each with its own elements. That is because VASP's PAW files here are lighter. At a charge of +1 the shifted energy still lies about 0.14 eV below our DFT code's."}, "values": {"host_band_gap_in_HSE06_eV": 5.03, "stable_charges": [5, 4, 3, 2, 1, 0], "further_charges_may_be_stable": true, "transition_levels": [{"charges": "+5/+4", "below_conduction_band_eV": 3.76}, {"charges": "+4/+3", "above_valence_band_eV": 1.45, "below_conduction_band_eV": 3.58}, {"charges": "+3/+2", "above_valence_band_eV": 1.88, "below_conduction_band_eV": 3.15}, {"charges": "+2/+1", "above_valence_band_eV": null, "below_conduction_band_eV": null}, {"charges": "+1/0", "above_valence_band_eV": null, "below_conduction_band_eV": null}], "formation_energy_with_fermi_level_at_valence_band_top_eV": {"+5": -12.32, "+4": -11.05, "+3": -9.6, "+2": -7.72, "+1": null, "0": null}, "formation_energy_with_fermi_level_in_mid_gap_eV": -2.69, "growth_for_these_energies": {"favours_the_defect": "most", "chemical_potentials_from_elements_at_0_K_eV": {"Cr": -0.8, "Li": -2.0}, "in_equilibrium_with": ["solid LiNbO₂ from the Materials Project", "solid CrNbO₄ from Alexandria"]}, "unpaired_electrons": {"+5": 0, "+4": 1, "+3": 2, "+2": 3, "+1": 2}, "capture_of_a_carrier": {"charge_before": 3, "captures": "electron", "zero_phonon_line_eV": 3.15, "relaxation_energy_eV": 0.98, "mean_phonon_energy_meV": 76, "huang_rhys_factor": 13.0, "classical_barrier_to_nonradiative_capture_eV": 1.19, "emission_peak_if_radiative_eV": 2.16, "emission_width_at_300_K_eV": 0.68}}, "bader_charges": {"method": "Bader's partition of r²SCAN's density in our DFT code, on VASP's structures and spins, in units of e. They are usually much smaller than formal charges.", "by_the_cell's_charge": {"+5": {"guest": 2.29, "atom_that_it_replaces": 0.91, "nearest_neighbours": [{"element": "O", "count": 6, "mean_charge": -1.07, "in_the_perfect_crystal": -1.26}]}, "+4": {"guest": 2.21, "atom_that_it_replaces": 0.91, "nearest_neighbours": [{"element": "O", "count": 6, "mean_charge": -1.15, "in_the_perfect_crystal": -1.26}]}, "+3": {"guest": 2.09, "atom_that_it_replaces": 0.91, "nearest_neighbours": [{"element": "O", "count": 6, "mean_charge": -1.21, "in_the_perfect_crystal": -1.26}]}, "+2": {"guest": 1.88, "atom_that_it_replaces": 0.91, "nearest_neighbours": [{"element": "O", "count": 6, "mean_charge": -1.26, "in_the_perfect_crystal": -1.26}]}, "+1": {"guest": 1.8, "atom_that_it_replaces": 0.91, "nearest_neighbours": [{"element": "O", "count": 6, "mean_charge": -1.26, "in_the_perfect_crystal": -1.26}]}}}, "second_code": {"method": "Our DFT code repeated the stable states in r²SCAN as single points on VASP's structures and spins, with its own PAW files and its own energies of the elements. It then searched each for a lower electronic state, with the spin free and the atoms held. The structures, the band edges, any change in a larger supercell and any hydrogen-like estimate are taken from the first calculation, so those aren't checked.", "levels_above_valence_band": {"(+5/+4)": {"dft_eV": 1.29, "difference_as_percent_of_the_gap": 0.3}, "(+4/+3)": {"VASP_eV": 1.45, "dft_eV": 1.46, "difference_as_percent_of_the_gap": 0.1}, "(+3/+2)": {"VASP_eV": 1.88, "dft_eV": 1.87, "difference_as_percent_of_the_gap": -0.3}}, "formation_energy_from_the_elements_in_mid_gap": {"VASP_eV": -1.47, "dft_eV": -1.5, "difference_as_percent": -1.8}, "search_by_charge": {"+5": "It found no state more than 0.05 eV lower.", "+4": "It found no state more than 0.05 eV lower.", "+3": "It found no state more than 0.05 eV lower.", "+2": "It found no state more than 0.05 eV lower.", "+1": "It found no state more than 0.05 eV lower."}}, "g0w0": {"method": "Our DFT code ran G₀W₀ from r²SCAN, without spin–orbit coupling, on the host's own cell, with a k-mesh of 3×3×3, and on the defect's closed shells, with the supercell's 80 sites and one k-point. A closed shell's quasiparticle gives the level with the atoms held, and our own code corrects that for the cell's size, taking its charge as a point. VASP's energy of the relaxation that follows is added where an electron leaves, and subtracted where one arrives. A level that takes several electrons at once is the mean of its steps. These levels weren't converged in the cell's size or checked against measurements, and a d or f level can depend strongly on the functional from which G₀W₀ starts.", "host's_gap_eV": 5.3, "levels": {"(+5/+4)": {"r²SCAN's_level_as_percent_of_HSE06's_gap": 25, "G₀W₀'s_level_above_its_valence_band_eV": 1.17, "steps": [{"from_charge": 5, "to_charge": 4, "G₀W₀'s_level_with_the_atoms_held_eV": 2.19, "r²SCAN's_relaxation_energy_eV": 0.79, "change_in_a_larger_supercell_eV": -0.23}]}}}}, "HSE06": {"method": {"name": "HSE06 supercell at one k-point, with the atoms relaxed from where r²SCAN left them after a search in PBEsol, and also from where the other hybrid did, and corrected for its size, with r²SCAN's changes of energy in a larger supercell of 190 atoms", "program": "Our DFT code, after the semilocal runs in VASP 6.6.1, with our own scripts for the search, the relaxations and the size correction", "known_error": "As it's run here, against 45 measured levels of 3d metals on a site (19 in Si or Ge), this method was 0.18 eV off on average, or 16% of the gap (101% at worst), where guessing mid-gap is 24% off. Any that it didn't find in the gap (7) count as at its edge. That missed our pass mark, since it often mistook the change from one guest to another. As it's run here, 30 levels of 3d metals were 0.18 eV from measured ones on average, or 21% of their mean depth. Any that it didn't find in the gap (5) count as at its edge. The tests of the method as it's run here weren't blind: the calculation, and our rules for which values count, were refined after results on those cases had been seen, though nothing was fitted to them."}, "values": {"host_band_gap_eV": 5.13, "stable_charges": [5, 4, 3, 2, 1, 0], "further_charges_may_be_stable": true, "transition_levels": [{"charges": "+5/+4", "above_valence_band_eV": 0.81, "below_conduction_band_eV": 4.32}, {"charges": "+4/+3", "above_valence_band_eV": 1.05, "below_conduction_band_eV": 4.08}, {"charges": "+3/+2", "above_valence_band_eV": 1.46, "below_conduction_band_eV": 3.67}, {"charges": "+2/+1", "above_valence_band_eV": 4.4, "below_conduction_band_eV": 0.73}, {"charges": "+1/0", "above_valence_band_eV": null, "below_conduction_band_eV": null}]}}, "DD-RSH-CAM": {"method": {"name": "DD-RSH-CAM supercell at one k-point, with the atoms relaxed from where r²SCAN left them after a search in PBEsol, and also from where the other hybrid did, and corrected for its size, with r²SCAN's changes of energy in a larger supercell of 190 atoms", "program": "Our DFT code, after the semilocal runs in VASP 6.6.1, with our own scripts for the search, the relaxations and the size correction", "known_error": "As it's run here, against 42 measured levels of 3d metals on a site (19 in Si or Ge), this method was 0.23 eV off on average, or 19% of the gap (89% at worst), where guessing mid-gap is 24% off. Any that it didn't find in the gap (7) count as at its edge. That missed our pass mark, since it often mistook the change from one guest to another. It gave no value for 3 more. As it's run here, 27 levels of 3d metals were 0.44 eV from measured ones on average, or 51% of their mean depth. We count that as a miss. Any that it didn't find in the gap (7) count as at its edge. It gave no value for 3 more, which may be the harder ones. The tests of the method as it's run here weren't blind: the calculation, and our rules for which values count, were refined after results on those cases had been seen, though nothing was fitted to them."}, "values": {"host_band_gap_eV": 6.19, "stable_charges": [4, 2, 1, 0], "further_charges_may_be_stable": true, "transition_levels": [{"charges": "+4/+2", "above_valence_band_eV": 1.56, "below_conduction_band_eV": 4.63}, {"charges": "+2/+1", "above_valence_band_eV": 4.99, "below_conduction_band_eV": 1.2}, {"charges": "+1/0", "above_valence_band_eV": null, "below_conduction_band_eV": null}]}}}, "formation_energy_from_the_elements_in_mid_gap": {"about": "The guest comes from its element at 0 K, and any atom that it replaces returns to its own, so no compound limits their chemical potentials. The Fermi level is in the middle of HSE06's gap, and each method has its own lowest charge there. The elements have r²SCAN's structures and magnetic orders in each method, but for weak moments and moves worth under 0.05 eV, and any change that r²SCAN found in a larger supercell is added in each. Unless it's noted otherwise, the r²SCAN and rev-vdW-DF2 values are VASP's, shifted by our DFT code's difference from it on single points in r²SCAN. The HSE06 value comes from the same code and supercells as its levels, with no dispersion forces. The rev-vdW-DF2 value comes from single points in VASP on r²SCAN's structures and spins, at each charge within 0.5 eV of the lowest in r²SCAN. HSE06's and rev-vdW-DF2's formation energies haven't been checked against measurements. HSE06's value rests on elemental Cr, and a hybrid is poorly suited to a magnetic metal.", "r²SCAN": {"program": "VASP, shifted towards our DFT code", "charge": 2, "energy_eV": -1.5}, "HSE06": {"program": "our DFT code", "charge": 2, "energy_eV": -1.67, "by_charge_with_fermi_level_at_valence_band_top_eV": {"+5": -10.12, "+4": -9.31, "+3": -8.26, "+2": -6.79, "+1": -2.4}}, "rev-vdW-DF2": {"program": "VASP, shifted towards our DFT code", "charge": 2, "energy_eV": -0.64}, "agreement": {"on_the_sign": "they agree", "spread_eV": 1.03, "spread_as_percent_of_the_mean_size": 81}}, "explaining_quantities": {"about": "These are for the first supercell, and the charges that came out stable, except those whose energy is only an estimate. Each functional relaxes from the last one's structure, and stops once it's predicted to gain under 8 meV more (16 in r²SCAN, after its first step), so distances may be a few hundredths of an Å off its own minimum, or still the last one's. One k-point can split bonds that should be equal, by as much as 6% for a soft centre in a narrow gap, and so a splitting of that size doesn't show a real distortion. A guest's move off its site may be false too. Orbitals are Kohn–Sham ones at the supercell's one k-point, which misses the band edges, and count from that functional's own valence-band top with no correction for the cell's charge, so they aren't transition levels. The nearest atoms needn't all be bonded.", "host_band_edges_on_r²SCAN's_structure_with_the_mean_potentials_aligned": {"r²SCAN": {"valence_band_top_eV": 0.0, "conduction_band_bottom_eV": 3.94}, "HSE06": {"valence_band_top_eV": -0.71, "conduction_band_bottom_eV": 4.32}}, "host_static_permittivity_in_r²SCAN_principal_values": [24.3, 39.6, 39.6], "r²SCAN": {"moments_and_shares": "within VASP's atomic spheres", "nearest_atoms_of_the_replaced_atom_Å": {"O": [2.03, 2.03, 2.03, 2.23, 2.23, 2.23]}, "by_charge": {"+5": {"nearest_atoms_Å": {"O": [1.69, 1.7, 1.7, 1.99, 2.01, 2.03]}, "guest_off_its_site_Å": 0.05, "largest_move_of_a_host_atom_Å": 0.37, "the_cell's_moment_μB": 0, "highest_filled_orbital": {"eV": -0.04, "percent_on_the_guest": 0}, "lowest_empty_orbital": {"eV": 1.55, "percent_on_the_guest": 68}}, "+4": {"nearest_atoms_Å": {"O": [1.69, 1.8, 1.88, 1.93, 2.01, 2.02]}, "guest_off_its_site_Å": 0.12, "largest_move_of_a_host_atom_Å": 0.35, "the_cell's_moment_μB": 1, "moment_on_the_guest_μB": 1.09, "highest_filled_orbital": {"eV": 0.59, "percent_on_the_guest": 55}, "lowest_empty_orbital": {"eV": 1.45, "percent_on_the_guest": 67}}, "+3": {"nearest_atoms_Å": {"O": [1.8, 1.89, 1.93, 1.97, 1.98, 2.02]}, "guest_off_its_site_Å": 0.16, "largest_move_of_a_host_atom_Å": 0.24, "the_cell's_moment_μB": 2, "moment_on_the_guest_μB": 1.87, "highest_filled_orbital": {"eV": 0.74, "percent_on_the_guest": 62}, "lowest_empty_orbital": {"eV": 1.68, "percent_on_the_guest": 71}}, "+2": {"nearest_atoms_Å": {"O": [1.98, 1.98, 1.98, 1.99, 2.0, 2.0]}, "guest_off_its_site_Å": 0.18, "largest_move_of_a_host_atom_Å": 0.13, "the_cell's_moment_μB": 3, "moment_on_the_guest_μB": 2.59, "highest_filled_orbital": {"eV": 1.26, "percent_on_the_guest": 74}, "lowest_empty_orbital": {"eV": 3.66, "percent_on_the_guest": 6}}, "+1": {"is_settled": false, "nearest_atoms_Å": {"O": [2.0, 2.0, 2.0, 2.0, 2.0, 2.01]}, "guest_off_its_site_Å": 0.27, "largest_move_of_a_host_atom_Å": 0.15, "the_cell's_moment_μB": 2, "moment_on_the_guest_μB": 2.44, "highest_filled_orbital": {"eV": 3.5, "percent_on_the_guest": 13}, "lowest_empty_orbital": {"eV": 3.71, "percent_on_the_guest": 2}}}}, "HSE06": {"moments_and_shares": "Hirshfeld's and Voronoi's, in our DFT code", "nearest_atoms_of_the_replaced_atom_Å": {"O": [2.06, 2.06, 2.06, 2.24, 2.25, 2.25]}, "by_charge": {"+5": {"nearest_atoms_Å": {"O": [2.02, 2.04, 2.05]}, "guest_off_its_site_Å": 0.09, "largest_move_of_a_host_atom_Å": 0.45, "the_cell's_moment_μB": 0, "highest_filled_orbital": {"eV": -0.03, "percent_on_the_guest": 0}, "lowest_empty_orbital": {"eV": 2.87, "percent_on_the_guest": 61}}, "+4": {"nearest_atoms_Å": {"O": [1.63, 1.77, 1.9, 1.92, 2.02, 2.05]}, "guest_off_its_site_Å": 0.16, "largest_move_of_a_host_atom_Å": 0.45, "the_cell's_moment_μB": 1, "moment_on_the_guest_μB": 1.1, "highest_filled_orbital": {"eV": 0.08, "percent_on_the_guest": 19}, "lowest_empty_orbital": {"eV": 2.86, "percent_on_the_guest": 61}}, "+3": {"nearest_atoms_Å": {"O": [1.8, 1.9, 1.92, 1.97, 1.99, 2.02]}, "guest_off_its_site_Å": 0.2, "largest_move_of_a_host_atom_Å": 0.29, "the_cell's_moment_μB": 2, "moment_on_the_guest_μB": 1.94, "highest_filled_orbital": {"eV": 0.12, "percent_on_the_guest": 27}, "lowest_empty_orbital": {"eV": 2.98, "percent_on_the_guest": 66}}, "+2": {"nearest_atoms_Å": {"O": [1.98, 1.99, 1.99, 2.0, 2.0, 2.01]}, "guest_off_its_site_Å": 0.22, "largest_move_of_a_host_atom_Å": 0.15, "the_cell's_moment_μB": 3, "moment_on_the_guest_μB": 2.74, "highest_filled_orbital": {"eV": 0.63, "percent_on_the_guest": 55}, "lowest_empty_orbital": {"eV": 4.96, "percent_on_the_guest": 5}}, "+1": {"nearest_atoms_Å": {"O": [1.97, 1.97, 2.0, 2.01, 2.02, 2.03]}, "guest_off_its_site_Å": 0.22, "largest_move_of_a_host_atom_Å": 0.16, "the_cell's_moment_μB": 4, "moment_on_the_guest_μB": 2.75, "highest_filled_orbital": {"eV": 3.85, "percent_on_the_guest": 0}, "lowest_empty_orbital": {"eV": 5.05, "percent_on_the_guest": 2}}}}, "DD-RSH-CAM": {"moments_and_shares": "Hirshfeld's and Voronoi's, in our DFT code", "nearest_atoms_of_the_replaced_atom_Å": {"O": [2.08, 2.08, 2.08, 2.25, 2.26, 2.26]}, "by_charge": {"+4": {"nearest_atoms_Å": {"O": [1.94, 1.94, 1.95, 1.96, 1.98, 1.99]}, "guest_off_its_site_Å": 0.27, "largest_move_of_a_host_atom_Å": 0.34, "the_cell's_moment_μB": 1, "moment_on_the_guest_μB": 2.69, "highest_filled_orbital": {"eV": -0.02, "percent_on_the_guest": 6}, "lowest_empty_orbital": {"eV": 3.96, "percent_on_the_guest": 6}}, "+2": {"nearest_atoms_Å": {"O": [1.98, 1.99, 1.99, 2.01, 2.01, 2.02]}, "guest_off_its_site_Å": 0.21, "largest_move_of_a_host_atom_Å": 0.15, "the_cell's_moment_μB": 3, "moment_on_the_guest_μB": 2.79, "highest_filled_orbital": {"eV": -0.05, "percent_on_the_guest": 10}, "lowest_empty_orbital": {"eV": 6.05, "percent_on_the_guest": 2}}, "+1": {"nearest_atoms_Å": {"O": [1.96, 1.96, 1.98, 2.01, 2.02, 2.03]}, "guest_off_its_site_Å": 0.23, "largest_move_of_a_host_atom_Å": 0.17, "the_cell's_moment_μB": 4, "moment_on_the_guest_μB": 2.79, "highest_filled_orbital": {"eV": 3.81, "percent_on_the_guest": 0}, "lowest_empty_orbital": {"eV": 6.19, "percent_on_the_guest": 2}}}}}, "structure": {"host": {"relaxed_in": "r²SCAN", "relaxed_by": "our DFT code", "cell": {"a": 5.138, "c": 13.884}, "sites": [["Li", "6a", 0, 0, 0], ["Nb", "6a", 0, 0, 0.2181], ["O", "18b", 0.0448, 0.3435, 0.2812]], "starting_structure": "a measured one from the Crystallography Open Database"}, "defect_in_r²SCAN": {"supercell_vectors_Å": [[-5.138, -8.899, 0.0], [-10.275, 0.0, 0.0], [-5.138, -2.966, -9.256]], "the_16_nearest_atoms_from_the_guest_by_charge_Å": {"+5": [["O", 1.53, -0.03, -0.72], ["O", -0.76, 1.34, -0.7], ["O", -0.81, -1.32, -0.7], ["O", 0.83, 1.17, 1.38], ["O", 0.6, -1.32, 1.39], ["O", -1.46, 0.13, 1.4], ["Nb", -0.01, 0.0, 3.07], ["Nb", 2.68, 1.54, 0.64], ["Nb", -0.02, -3.1, 0.65], ["Nb", -2.68, 1.55, 0.65], ["O", 1.52, -2.82, -0.8], ["O", 1.66, 2.74, -0.79], ["O", -3.22, 0.08, -0.8], ["O", 0.67, 1.55, -3.11], ["O", 0.99, -1.38, -3.11], ["O", -1.69, -0.19, -3.11]], "+4": [["O", -0.77, 1.29, -0.78], ["O", 1.62, -0.1, -0.77], ["O", -0.82, -1.5, -0.79], ["O", 0.84, 1.12, 1.33], ["O", 0.59, -1.38, 1.35], ["O", -1.49, 0.06, 1.36], ["Nb", -0.02, -0.07, 3.01], ["Nb", 2.7, 1.45, 0.55], ["Nb", -2.69, 1.48, 0.6], ["Nb", -0.05, -3.12, 0.56], ["O", 1.66, 2.68, -0.86], ["O", -3.22, 0.03, -0.85], ["O", 1.55, -2.91, -0.84], ["Nb", -2.64, -1.51, -1.77], ["O", 0.67, 1.5, -3.18], ["Nb", 2.58, -1.69, -1.82]], "+3": [["O", -0.78, 1.4, -0.83], ["O", -0.8, -1.5, -0.82], ["O", 0.88, 1.13, 1.29], ["O", 1.77, -0.03, -0.87], ["O", -1.47, 0.08, 1.33], ["O", 0.67, -1.38, 1.32], ["Nb", 0.03, -0.06, 2.97], ["Nb", -2.62, 1.52, 0.53], ["Nb", 2.73, 1.45, 0.49], ["Nb", 0.01, -3.1, 0.53], ["O", -3.19, 0.05, -0.9], ["O", 1.72, 2.73, -0.88], ["O", 1.59, -2.9, -0.9], ["Nb", -2.59, -1.5, -1.81], ["Nb", 2.6, -1.57, -1.79], ["Nb", 0.13, 3.01, -1.86]], "+2": [["O", -0.9, 1.52, -0.89], ["O", 1.77, 0.01, -0.89], ["O", -0.88, -1.54, -0.89], ["O", 0.86, 1.24, 1.3], ["O", 0.65, -1.37, 1.3], ["O", -1.51, 0.11, 1.31], ["Nb", 0.0, 0.0, 2.92], ["Nb", -2.63, 1.55, 0.49], ["Nb", -0.03, -3.06, 0.49], ["Nb", 2.66, 1.5, 0.48], ["O", 1.69, 2.77, -0.93], ["O", 1.55, -2.86, -0.94], ["O", -3.25, 0.08, -0.94], ["Nb", 2.56, -1.52, -1.82], ["Nb", 0.03, 2.99, -1.82], ["Nb", -2.6, -1.47, -1.82]], "+1, not settled": [["O", 1.76, 0.01, -0.95], ["O", 0.87, 1.31, 1.23], ["O", -0.89, 1.51, -0.96], ["O", -0.87, -1.52, -0.96], ["O", -1.57, 0.09, 1.24], ["O", 0.7, -1.41, 1.26], ["Nb", 0.0, 0.01, 2.78], ["Nb", -0.01, -3.04, 0.39], ["Nb", -2.62, 1.55, 0.39], ["Nb", 2.66, 1.52, 0.39], ["O", 1.68, 2.79, -1.03], ["O", 1.55, -2.86, -1.05], ["O", -3.26, 0.08, -1.04], ["Nb", 2.56, -1.49, -1.9], ["Nb", -2.59, -1.47, -1.91], ["Nb", 0.02, 2.98, -1.9]]}}}, "notes": {"on all the methods": ["Charges from +5 to +1 were calculated, in a supercell of 80 atoms whose images lie 10.3 Å apart. There, at one mean-value k-point, away from Γ, VASP relaxed 69 defect structures with PBEsol, and then, with r²SCAN, the best at each charge that the defect held. A relaxation stops, often at its first step in the second functional, once it is predicted to gain under 4 meV more in the first or 8 meV in the second (16 after its first step), and that gain is counted. One that runs out of steps may have up to 50 meV left. The size correction (after Kumagai and Oba) uses a static permittivity of 24 to 40 by axis. Of the structures in PBEsol, 36 began from random distortions, at charges of +5, +4, +3, +2 and +1. Where PBEsol left other forms near the best there, the lowest few were relaxed in r²SCAN too. That stage found no clearly lower state that is counted.", "Only the nearest neighbours are listed, so longer bonds may be left out.", "Every value leaves out spin–orbit coupling, which in r²SCAN narrows the host's gap by 0.04 eV (1%).", "The host was relaxed with its symmetry kept. On a coarser k-mesh that both codes took, VASP's gap with the supercell's PAW files differs from our DFT code's in HSE06 by −0.108 eV (−2.2%), and in DD-RSH-CAM by −0.125 eV (−2.1%). The conduction-band bottom is set by our DFT code's gap, so depths below it from VASP's cells would change by as much against VASP's own.", "DD-RSH-CAM's share of exact exchange comes from the electronic permittivity in r²SCAN, and wasn't made self-consistent. Fitted to the screening in the random-phase approximation on r²SCAN's bands, its inverse range is 1.40 Å⁻¹.", "The search can still miss a lower structure. In 91 settled defects of a random sample, twelve further random starting structures at each charge that they held lowered the least energy at some Fermi level by over 0.1 eV in 11, in r²SCAN's first supercell. The median of those falls was 0.4 eV (17% of the gap), and the largest 1.9 eV. Counting unstable charges too, 27 of 424 states fell by over 0.1 eV. This record's values include no such further random structures.", "To scale any error here, 0.1 eV is 2% of this crystal's gap in HSE06. The tests and other runs of ours that the methods' notes cite mostly used earlier builds of the programs."], "on r²SCAN": ["Aligned by the mean electrostatic potential, HSE06's valence-band top lies 0.71 eV below r²SCAN's, and its conduction-band bottom 0.38 eV above r²SCAN's, whose gap is 3.94 eV with the supercell's settings. Unless it is said below, a deep level stays put while those edges move, so its depth changes by that edge's shift.", "With r²SCAN, VASP also relaxed the states that are stable or nearly so in a larger supercell, of 190 atoms whose images lie 13.7 Å apart, and corrected them likewise. That changed their energies by +0.29 eV at +5, +0.06 eV at +4, −0.05 eV at +3, −0.05 eV at +2 and −0.06 eV at +1. The results include those changes, while the structures and the relaxation that follows a capture are the first cell's. Any other charge takes the change of the nearest one that was repeated. Counting from the valence-band top, the first cell alone gave (+5/+4) at 1.51 eV; (+4/+3) at 1.56 eV; (+3/+2) at 1.88 eV; (+2/+1) at 4.33 eV; (+1/0) not settled. Not all of that is settled. A still larger cell might move (+5/+4) and (+4/+3) by up to as much again, either way.", "The level (+1/0) isn't given: a further electron may well be held like the one before it, but this method can't show how deeply. It isn't known whether the defect can turn negative. It isn't clear whether one of its orbitals shifts with a band edge from r²SCAN to HSE06, which leaves its level (+2/+1) unsettled.", "At a charge of +3, with two unpaired electrons and 89% of the atoms' spin on one Cr, it has 6 O at 1.80 to 2.02 Å, where Li had 6 O at 2.05 to 2.24 Å. At a charge of +2, with three unpaired electrons and 96% of the atoms' spin on one Cr, it has 6 O at 1.99 Å, where Li had 6 O at 2.05 to 2.24 Å. At a charge of +4, with one unpaired electron and 79% of the atoms' spin on one Cr, it has 6 O at 1.69 to 2.02 Å, where Li had 6 O at 2.05 to 2.24 Å. At a charge of +1, with two unpaired electrons and 75% of the atoms' spin on one Cr, it has 6 O at 2.00 Å, where Li had 6 O at 2.05 to 2.24 Å, and lies 0.3 Å off the site. At a charge of +5, it has 6 O at 1.69 to 2.03 Å, where Li had 6 O at 2.05 to 2.24 Å.", "At a charge of +3 the defect can capture an electron from the conduction-band bottom, which frees 3.15 eV. The atoms then move, by 1.7 amu^½ Å in mass-weighted distance, and give 0.98 eV to phonons, so the emission peaks at 2.16 eV. Of that relaxation, 0.28 eV is the correction for the cell's size, mostly for the ions' polarisation beyond it. The motion and its forces are only those within the cell. By the forces that set off that motion, the phonons' mean energy is 76 meV, and so the Huang–Rhys factor is 13. That makes the band 0.64 eV wide at half its height in the cold, and 0.68 eV at 300 K. The two states' parabolas cross 1.2 eV up, which is the classical barrier to capture without light. Any error in HSE06's gap passes into these energies. Stiff modes rule the phonons' mean energy, so the Huang–Rhys factor is a lower bound. This isn't the light of a transition within Cr's own d or f shells, which wasn't calculated. The electron is taken from its band's edge, though by this method it first traps itself in this crystal, by 0.37 eV, which would lower the zero-phonon line by as much. In our tests of an earlier version of this method in GaN, emission peaks were 0.15 to 0.9 eV too low, or 4 to 26% of its gap.", "At a charge of +3 at least one starting structure didn't settle, or moved atoms too far out for this cell, and is left out. Where Cr has a partly filled d or f shell, its levels are less sure, since r²SCAN misplaces such a shell. At a charge of +5 the correction for the cell's size is 1.7 eV. It takes the charge as a point, and hasn't been tested here at so high a charge, so what rests on that state is less sure than usual.", "These numbers aren't settled, and are only for information. With the Fermi level at the valence-band top, the formation energy came out at −3.39 eV at a charge of +1 and 1.62 eV or less at 0. A bound isn't a run's energy, but that of the next charge with a weakly bound carrier added. Counted from the valence-band top, the runs put the level (+2/+1) at 4.33 eV.", "O₂ is taken as no richer than at 1000 K and 1 bar, and all else is at 0 K. With the Fermi level less than 3.86 eV above the valence-band top its energy is below zero, so it would form until it had pushed the Fermi level back.", "The size correction reaches 1.7 eV in the first supercell, so the energy at a charge of +5 is less sure. The charge +4 is stable by only 0.09 eV, which is within this method's error, so it may not be stable at all. In such a compound of Nb, HSE06's gap may be too wide as well as too narrow, and the levels' depths err with it. The edges' error also passes into the formation energies of charged states, and of those with a shallow or localised carrier.", "The chemical potentials rest on energies at 0 K in r²SCAN, by our DFT code, of the elements, the host and any competing phases, each relaxed within its symmetry and searched for lower magnetic states in small cells. Those phases were picked from lists of known and predicted crystals by earlier calculations and learned potentials' estimates, so one may have been missed. Unmeasured cells that seem to be only the host with a little of the guest weren't counted.", "The formation energy depends only on the difference between the two chemical potentials, and other pairs may give the same.", "The potentials depend on a compound of which our lists have no measured structure. If it isn't really so stable, the defect would usually cost less."], "on HSE06": ["Our DFT code then relaxed the perfect cell and seven of the defect's structures in HSE06, on the same lattice. The perfect cell's atoms moved by up to 0.06 Å, which gained 0.96 eV, and the defect's structures were given the same moves beforehand. The valence-band top and the gap of 5.13 eV are HSE06's by our DFT code for the crystal's own cell, whose atoms were relaxed likewise, but on a k-mesh and with its symmetry kept. That widened the gap by 0.10 eV.", "At each structure's end our DFT code searched for a lower electronic state, with the net spin free. The atoms were held in that search, so it can miss a state that is lower only once they have moved. For the states that count it found none more than 0.03 eV lower.", "At a charge of +4 the defect was also relaxed from the structure and spin that it has in DD-RSH-CAM, which gave the state that counts, whose gain on relaxing is from there.", "With r²SCAN, VASP also relaxed the states that are stable or nearly so in a larger supercell, of 190 atoms whose images lie 13.7 Å apart, and corrected them likewise. That changed their energies by +0.29 eV at +5, +0.06 eV at +4, −0.05 eV at +3, −0.05 eV at +2 and −0.06 eV at +1. HSE06 wasn't run in that cell, and its energies at those charges are given the same changes. A still larger cell might move a level by up to as much again, either way. Any other charge takes the change of the nearest one that was repeated.", "It isn't known whether the defect can turn negative.", "Not all of that study's levels are settled.", "At a charge of +3, with two unpaired electrons and 91% of the atoms' spin on one Cr, it has 6 O at 1.80 to 2.02 Å, where Li had 6 O at 2.09 to 2.26 Å. At a charge of +4, with one unpaired electron and 82% of the atoms' spin on one Cr, it has 6 O at 1.63 to 2.05 Å, where Li had 6 O at 2.09 to 2.26 Å. At a charge of +2, with three unpaired electrons and 91% of the atoms' spin on one Cr, it has 6 O at 1.98 to 2.01 Å, where Li had 6 O at 2.09 to 2.26 Å. At a charge of +1, with four unpaired electrons and 68% of the atoms' spin on one Cr, it has 6 O at 1.97 to 2.03 Å, where Li had 6 O at 2.09 to 2.26 Å.", "The defect's own relaxation in HSE06 gained 0.36 eV at +5, 0.81 eV at +4, 0.10 eV at +3, 0.04 eV at +2 and 0.12 eV at +1.", "Of that relaxation, 0.33 eV is the correction for the cell's size, mostly for the ions' polarisation beyond it. The motion and its forces are only those within the cell. By the forces that set off that motion, the phonons' mean energy is 78 meV, and so the Huang–Rhys factor is 15. That makes the band 0.70 eV wide at half its height in the cold, and 0.74 eV at 300 K. The two states' parabolas cross 1.4 eV up, which is the classical barrier to capture without light. Any error in HSE06's gap passes into these energies. Stiff modes rule the phonons' mean energy, so the Huang–Rhys factor is a lower bound. This isn't the light of a transition within Cr's own d or f shells, which wasn't calculated. This hybrid's light, as it's calculated here, wasn't checked against measurement.", "At a charge of +3 at least one starting structure didn't settle, or moved atoms too far out for this cell, and is left out. Where Cr has a partly filled d or f shell, its levels are less sure, since its starting structures and spins come from semilocal functionals, and a hybrid too can misplace such a shell. At a charge of +5 the correction for the cell's size is 0.7 eV. It takes the charge as a point, and hasn't been tested here at so high a charge, so what rests on that state is less sure than usual.", "In such a compound of Nb, HSE06's gap may be too wide as well as too narrow, and the levels' depths err with it."], "on DD-RSH-CAM": ["Our DFT code then relaxed the perfect cell and seven of the defect's structures in DD-RSH-CAM, on the same lattice. The perfect cell's atoms moved by up to 0.08 Å, which gained 1.75 eV, and the defect's structures were given the same moves beforehand. The valence-band top and the gap of 6.19 eV are DD-RSH-CAM's by our DFT code for the crystal's own cell, whose atoms were relaxed likewise, but on a k-mesh and with its symmetry kept. That widened the gap by 0.16 eV. DD-RSH-CAM's share of exact exchange falls from 100% at short range to 20% at long range, which is the inverse of the crystal's electronic permittivity, and is half way between at 0.3 Å. Where a band edge is made of d levels whose shell isn't full, DD-RSH-CAM's gap can be far too wide: by 1 to 3 eV in the monoxides from MnO to NiO (Liu et al., 2020, J. Phys.: Condens. Matter 32, 015502). In our tests it is 0.7 eV too wide in TiO₂, whose shell is empty, and in LiCoO₂, whose cobalt has no moment, it is 6.5 eV where HSE06 gives 4.2.", "At each structure's end our DFT code searched for a lower electronic state, with the net spin free. The atoms were held in that search, so it can miss a state that is lower only once they have moved. For the states that count it found none more than 0.03 eV lower.", "At a charge of +4 the defect was also relaxed from the structure and spin that it has in HSE06, which gave no clearly lower state that it holds tightly.", "With r²SCAN, VASP also relaxed the states that are stable or nearly so in a larger supercell, of 190 atoms whose images lie 13.7 Å apart, and corrected them likewise. That changed their energies by +0.29 eV at +5, +0.06 eV at +4, −0.05 eV at +3, −0.05 eV at +2 and −0.06 eV at +1. DD-RSH-CAM wasn't run in that cell, and its energies at those charges are given the same changes. A still larger cell might move a level by up to as much again, either way. Any other charge takes the change of the nearest one that was repeated.", "As the Fermi level rises through the gap, the defect's charge goes from +4 to +2, then +1, then 0. (+4/+2) lies 1.56 eV above the valence-band top and 4.63 eV below the conduction-band bottom. It takes more than one electron at once, but there the charge +3 lies 0.06 eV higher, so near that a negative U isn't shown. (+2/+1) lies 4.99 eV above the valence-band top and 1.20 eV below the conduction-band bottom. (+1/0) isn't settled: at a charge of 0, a further electron may well be held like the one before it, but this method can't show by how much. It isn't known whether the defect can turn negative.", "That puts (+5/+4) 3.76 eV, (+4/+3) 3.58 eV, (+3/+2) 3.15 eV and (+2/+1) 0.70 eV below HSE06's conduction-band bottom. Not all of that study's levels are settled.", "At a charge of +4, with one unpaired electron and 58% of the atoms' spin on one Cr, it has 6 O at 1.94 to 1.99 Å, where Li had 6 O at 2.10 to 2.27 Å, and lies 0.3 Å off the site. At a charge of +2, with three unpaired electrons and 93% of the atoms' spin on one Cr, it has 6 O at 1.98 to 2.02 Å, where Li had 6 O at 2.10 to 2.27 Å. At a charge of +1, with four unpaired electrons and 69% of the atoms' spin on one Cr, it has 6 O at 1.96 to 2.03 Å, where Li had 6 O at 2.10 to 2.27 Å.", "The defect's own relaxation in DD-RSH-CAM gained 0.80 eV at +5, 0.92 eV at +4, 0.21 eV at +3, 0.08 eV at +2 and 0.32 eV at +1.", "The following capture's numbers are only for information, and aren't settled, since one of its two states isn't counted as stable. At a charge of +4 the defect can capture an electron from the conduction-band bottom, which frees 4.57 eV. Of that relaxation, 0.29 eV is the correction for the cell's size, mostly for the ions' polarisation beyond it. The motion and its forces are only those within the cell. By the forces that set off that motion, the phonons' mean energy is 57 meV, and so the Huang–Rhys factor is 22. That makes the band 0.63 eV wide at half its height in the cold, and 0.71 eV at 300 K. The two states' parabolas cross 2.1 eV up, which is the classical barrier to capture without light. Any error in DD-RSH-CAM's gap passes into these energies. This capture is at the level (+4/+3), 1.62 eV above the valence-band top and 4.57 eV below the conduction-band bottom. That isn't among the levels above, since the state at a charge of +3 misses being stable by 0.06 eV where it comes nearest. In that state, with two unpaired electrons and 92% of the atoms' spin on one Cr, it has 6 O at 1.80 to 2.00 Å, where Li had 6 O at 2.10 to 2.27 Å.", "At a charge of +3 at least one starting structure didn't settle, or moved atoms too far out for this cell, and is left out. Where Cr has a partly filled d or f shell, its levels are less sure, since its starting structures and spins come from semilocal functionals, and a hybrid too can misplace such a shell.", "The search can miss holes that are trapped on separate anions, and the hybrid was given a further start for them only where its notes say so, on one choice of atoms. So a state with several holes may lie lower than any here, by some tenths of an eV or more, which would move or add levels on the valence band's side."]}, "run_times": ["HSE06 single point, with a search for lower states, in our DFT code, 2 runs (80 atoms): 359 to 423 s each on 8 vCPUs (AMD EPYC).", "HSE06 relaxation, with a search for lower states, in our DFT code, 8 runs (80 atoms): 281 to 3,951 s each on 8 vCPUs (AMD EPYC, Intel Xeon).", "HSE06 band edges of the host in our DFT code (10 atoms): 14 s on 16 vCPUs (AMD EPYC).", "HSE06 relaxation of the host's own cell in our DFT code (10 atoms): 31 s on 8 vCPUs (AMD EPYC).", "HSE06 band edges of the host in our DFT code (10 atoms): 104 s on 8 vCPUs (Intel Xeon).", "DD-RSH-CAM single point, with a search for lower states, in our DFT code, 2 runs (80 atoms): 384 to 1,271 s each on 8 vCPUs (AMD EPYC).", "DD-RSH-CAM relaxation, with a search for lower states, in our DFT code, 9 runs (80 atoms): 386 to 10,712 s each on 8 vCPUs (AMD EPYC, Intel Xeon).", "DD-RSH-CAM band edges of the host in our DFT code (10 atoms): 30 s on 16 vCPUs (AMD EPYC).", "DD-RSH-CAM relaxation of the host's own cell in our DFT code (10 atoms): 57 s on 8 vCPUs (AMD EPYC).", "DD-RSH-CAM band edges of the host in our DFT code (10 atoms): 84 s on 8 vCPUs (Intel Xeon).", "HSE06 single point of a reference in our DFT code, 2 runs (1 to 2 atoms): 10 to 29 s each on 8 vCPUs (AMD EPYC).", "r²SCAN single point, with a search for lower states, in our DFT code, 6 runs (80 atoms): 29 to 289 s each on 8 vCPUs (AMD EPYC, Intel Xeon).", "r²SCAN single point of a reference in our DFT code, 2 runs (1 to 2 atoms): 3 to 8 s each on 8 vCPUs (AMD EPYC).", "G₀W₀ of the host in our DFT code (10 atoms): 11 s on 16 vCPUs (AMD EPYC).", "G₀W₀ of a doped supercell in our DFT code (80 atoms): 170 s on 16 vCPUs (Intel Xeon)."]}